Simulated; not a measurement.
{"formula": "Au2MnAl", "space_group": "Fm-3m", "property": "magnetic ground state among collinear orders", "method": {"name": "r²SCAN", "program": "dft", "known_error": "On metals of V to Ni other than oxides and halides in our tests, it told rightly whether a magnet has a net moment or is an antiferromagnet in 82 of 96, made strong magnets' net moments 14% too large on average, and gave moments to 13 of 22 that have no magnetic order."}, "notes": ["The moments are spins alone, and a site's is that within a sphere whose radius is about 0.4 of its atom's shortest bond.", "The values with spin–orbit coupling rest on a further run, with no atom moved and the spins started along c. All the others leave it out.", "Moments that are too large can reverse the polarisation's sign, as they do in iron.", "In our tests r²SCAN made most magnetic metals' net moments too large, a few by over half. A weak moment can be several times too large, and even a large one may not be real."], "caution": "Some of these results are doubtful; see the notes after them.", "structure": {"cell": {"a": 6.366}, "sites": [["Au", "8c", 0.25, 0.25, 0.25], ["Mn", "4a", 0, 0, 0], ["Al", "4b", 0.5, 0.5, 0.5]], "relaxed_in": "r²SCAN", "starting_structure": "a calculated one from the Materials Project"}, "values": {"magnetic_order": "ferromagnetic", "kind_of_order_is_decided_in_this_method": true, "net_moment_μB_per_formula_unit": 4.13, "magnetisation_T": 0.75, "site_moments_μB": {"Mn": 4.1, "Al": -0.05}, "spin_polarisation_at_fermi_level_percent": -31, "with_spin_orbit": {"sizes_of_spin_moments_μB": {"Mn": 4.1}, "net_spin_moment_μB_per_formula_unit": 4.14}, "without_it_on_the_same_k_points": {"sizes_of_spin_moments_μB": {"Mn": 4.1}, "net_spin_moment_μB_per_formula_unit": 4.14}, "list_of_orders": [{"order": "parallel spins", "energy_meV_per_magnetic_atom": 0}, {"order": "spins opposed in 1/4 of the Mn–Mn pairs at 4.50 Å and half at 6.37 Å", "energy_meV_per_magnetic_atom": 21}, {"order": "spins opposed in 2/3 of the Mn–Mn pairs at 4.50 Å and none at 6.37 Å", "energy_meV_per_magnetic_atom": 59}, {"order": "spins opposed in half of the Mn–Mn pairs at 4.50 Å and all at 6.37 Å", "energy_meV_per_magnetic_atom": 83}]}, "measured": ["The measured magnetic order is ferromagnetic (Morris and Price, Proceedings of the Physical Society, 1963).", "A real order can be non-collinear, or repeat over a longer distance than any of the few arrangements that are calculated.", "Measured: saturation magnetisation 0.406 T (low temperature, T to 0 K).", "Measured: saturation magnetisation 0.406 T (0 K).", "Measured: saturation moment per atom 1.05 μB (L21, spontaneous magnetisation at 4.2 or 5 K).", "Measured: saturation moment per atom 1.05 μB (L2_1)."], "ground_state": {"method": "r²SCAN", "program": "dft", "energy_above_hull_meV_per_atom": 16}, "notes_on_the_results": {"notes": ["By their coarse meshes of k-points, the list's energies can be several meV off.", "The polarisation is averaged over about 0.1 eV, and is negative since it favours the minority spin.", "This is the lowest state found from five collinear starts. The list's distances and energies, per Mn, are from rougher runs with fewer k-points, on the structure relaxed from parallel spins. With the two compared states relaxed and with the full k-points, the best other state lies 5.2 meV per Mn higher. The best other state turns over less often than the simplest orders do, as with two layers up and two down. Against parallel spins, one of the simplest lies at +42 meV per Mn with the full k-points, and any that had only a rougher run may lie lower. The list leaves out further states, from +113 up."]}}